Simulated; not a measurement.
{"material": "amorphous SiO₂/largely crystalline HfO₂ with an oxide layer of 75% W and 25% Mo", "family": "dipole layers between amorphous silica and largely crystalline hafnia", "design": {"dopant": "W", "codopant": "Mo", "share": 25}, "added_cations_1e14_per_cm2": {"Mo": 1.81, "W": 5.44}, "method": "Learned potentials made this structure. NEP89 quenched the two films, and PET-MAD relaxed them, and then, with every mass set to 25 u, melted the middle of the stack at 5000 K, held it at 3200 K for 4.5 ps, cooled it to 1400 K in 9 ps and then to 100 K, and relaxed it. r²SCAN at 500 eV (PAW, Γ point, dipole correction) then relaxed it for up to 12 steps, towards 0.12 eV/Å. Atoms tagged 0 stayed where the potentials put them, and those tagged 2 moved as one body. The undoped stacks' and crystalline oxides' values were calculated beforehand in the DFT code, with the same PAW files. A threshold shift is the vacuum step of a blank, which is the same stack with a layer of HfO₂, less this stack's.", "check_against_measurements": "This method missed its check: for six elements, differences between mean shifts were 0.32 V off, where 0.25 was allowed and predicting no change gives 0.44. That supports a large change's direction, and not its size. The other quantities are unchecked. No measured shift was compared for Mo. No measured shift was compared for W.", "limits": "There is no silicon channel, gate metal or fixed charge, and the layer was put at the interface by hand. The potentials have no explicit long-range electrostatics. PET-MAD's energies favour large dipoles more than r²SCAN's do, so it probably exaggerates differences between layers. The slab's free faces can set its gap. The melt's height is fixed by an assumed volume for each oxide, which the added thickness mostly repeats.", "note": "This is one small glass. Its step scatters from glass to glass by 0.6 to 1.2 V, depending on the layer, so only the mean of many is a prediction. A state's shares are as the DFT code divides it among the atoms, and another division would give other shares.", "zero_of_the_shifts": "The blank only adds HfO₂ to HfO₂, which should shift nothing, yet its vacuum step lies 0.26 ± 0.05 V from that of the stack with no layer, for an unknown cause. So the zero of these shifts is unsure by about that much, and those from the blank were mostly more negative than the measured ones. This layer's mean shift is negative from the blank and positive from the stack with no layer, so the calculation doesn't show which way it moves a threshold.", "threshold_shift_of_all_cells_V": {"mean": -0.197, "standard_error": 0.074, "cells": 125, "mean_from_the_stack_with_no_layer": 0.069}, "r2SCAN": {"vacuum_step_hafnia_less_silica_eV": -0.848, "slab_gap_eV": 1.54, "highest_filled_state_shares": {"O": 0.94, "Si": 0.0, "Hf": 0.06, "Mo": 0.0, "W": 0.0}, "lowest_empty_state_shares": {"O": 0.37, "Si": 0.0, "Hf": 0.02, "Mo": 0.57, "W": 0.03}, "threshold_shift_V": -0.442, "largest_force_left_eV_per_angstrom": 0.106, "dopants": {"Mo": {"effective_coordination_number": 4.22, "oxygen_bond_angstrom": 1.81, "share_of_its_oxygens_on_Si": 0.0, "share_of_its_oxygens_on_Hf": 0.67}, "W": {"effective_coordination_number": 4.57, "oxygen_bond_angstrom": 1.836, "share_of_its_oxygens_on_Si": 0.08, "share_of_its_oxygens_on_Hf": 0.46}}, "Si_O_Si_bridges": 47, "oxygens_on_one_Si": 2, "O_O_bonds": 0}, "structure_from_the_learned_potentials": {"cell_angstrom": [10.5, 10.5, 31.0], "elements": "O Si O Si O O O Si Si Si Si O O O O O O O Si O O O O O O O O Si Si O O O Si Si Si Si O O O O O Si O Si Si O O Si O O O Si Si Si O O Si O O O O O O O O O O Si Si O O Si O O O Hf Hf O O O O Hf Hf O O Hf O O O Hf Hf O Hf O O O O O O Hf Hf Hf O Hf Hf O O O O O O O O O Hf Hf Hf O O O O Hf Hf O O O Hf O O Hf O Hf Hf O Hf O O O O Hf O O O O Mo O O O W O O W W O O Mo O O O W O O W O O O O O O O O O O O W O", "tags": "00011100100010000111001100100010110000110000111000011111110011111011111012211122112222122111112111222211121111111112222122222211112121212212222211111111111111111111111111111111", "positions_angstrom": [[5.39, 8.342, 5.89], [2.246, 3.444, 5.974], [2.34, 6.485, 7.958], [2.284, 9.05, 11.605], [8.972, 5.39, 10.601], [7.022, 10.459, 10.17], [1.194, 2.421, 5.256], [0.856, 8.887, 6.472], [7.585, 5.672, 9.767], [4.861, 2.137, 6.588], [2.404, 6.354, 6.329], [0.125, 1.775, 7.581], [9.635, 9.957, 10.491], [1.341, 10.381, 6.035], [5.27, 7.155, 8.206], [6.27, 3.005, 6.6], [5.158, 4.375, 8.449], [3.269, 3.681, 9.962], [1.667, 1.453, 11.366], [5.6, 6.932, 12.536], [3.773, 2.955, 5.681], [7.704, 4.504, 8.484], [8.766, 10.031, 12.996], [3.88, 5.002, 12.038], [3.962, 6.274, 5.96], [1.108, 8.76, 8.07], [2.292, 8.117, 10.266], [6.443, 4.4, 7.453], [5.823, 9.786, 6.504], [7.312, 9.922, 5.915], [8.364, 1.861, 9.974], [1.628, 7.661, 5.734], [5.463, 5.395, 12.105], [6.907, 1.54, 10.712], [0.986, 2.712, 8.561], [5.941, 8.342, 9.061], [6.418, 5.698, 6.461], [5.719, 9.681, 8.132], [2.599, 0.127, 11.34], [0.781, 9.011, 12.294], [4.353, 1.982, 8.14], [0.433, 1.247, 6.078], [5.031, 0.62, 6.03], [8.786, 10.09, 6.468], [10.093, 10.118, 12.053], [5.126, 8.509, 10.43], [3.543, 8.545, 12.496], [1.553, 7.498, 8.972], [9.752, 8.802, 6.204], [9.444, 0.815, 5.616], [1.853, 4.984, 5.639], [2.662, 4.149, 11.391], [0.035, 5.204, 10.156], [5.1, 8.385, 12.043], [0.293, 1.084, 12.16], [2.333, 2.732, 12.125], [7.214, 0.041, 13.129], [5.643, 2.447, 10.323], [0.121, 3.906, 9.208], [8.699, 10.322, 8.083], [7.331, 7.312, 9.432], [6.363, 5.187, 10.772], [9.574, 5.976, 17.132], [0.289, 6.632, 9.451], [1.42, 1.768, 9.795], [2.088, 3.343, 7.573], [1.27, 4.992, 11.239], [8.554, 0.248, 9.599], [4.591, 3.114, 9.263], [0.661, 7.153, 19.329], [7.021, 1.448, 12.322], [5.295, 6.881, 6.604], [2.122, 5.297, 17.386], [7.762, 0.538, 25.74], [7.434, 9.288, 23.926], [0.417, 5.894, 21.25], [7.193, 0.466, 20.461], [6.215, 7.614, 22.143], [10.202, 0.542, 25.689], [4.905, 9.294, 23.73], [9.016, 7.071, 21.31], [9.934, 2.256, 21.561], [1.071, 4.037, 24.215], [2.511, 4.036, 25.742], [4.952, 7.542, 25.688], [8.907, 5.788, 25.315], [8.134, 2.648, 20.697], [7.762, 4.037, 25.744], [2.184, 2.288, 23.927], [6.652, 3.915, 20.004], [4.121, 5.632, 21.832], [4.855, 4.12, 18.752], [3.638, 5.818, 18.787], [3.5, 0.449, 21.907], [2.512, 0.537, 25.741], [3.826, 10.485, 14.961], [10.055, 4.618, 19.789], [1.313, 7.958, 16.728], [7.434, 2.289, 23.928], [3.656, 5.787, 25.316], [3.657, 9.286, 25.315], [6.321, 4.039, 24.216], [7.818, 8.877, 16.309], [7.116, 7.341, 20.401], [4.502, 9.097, 21.667], [2.184, 9.288, 23.927], [0.473, 4.004, 22.051], [0.847, 7.639, 22.127], [7.731, 5.53, 19.54], [3.244, 1.953, 19.791], [8.843, 0.366, 21.647], [5.934, 4.047, 21.863], [5.182, 6.19, 20.142], [2.448, 5.632, 20.408], [4.494, 2.209, 21.655], [1.07, 0.538, 24.216], [8.908, 2.288, 25.317], [10.202, 4.043, 25.685], [10.156, 2.295, 23.731], [10.376, 3.43, 17.534], [7.762, 7.538, 25.741], [1.072, 7.538, 24.213], [8.907, 9.288, 25.316], [2.511, 7.536, 25.739], [10.156, 9.297, 23.729], [10.155, 5.796, 23.73], [1.998, 0.512, 20.518], [0.011, 1.065, 16.525], [6.073, 0.688, 22.107], [4.348, 2.332, 18.155], [2.184, 5.786, 23.927], [9.8, 8.965, 21.635], [6.321, 7.538, 24.215], [0.946, 5.898, 14.873], [6.321, 0.537, 24.215], [2.859, 9.223, 20.143], [7.434, 5.787, 23.929], [10.203, 7.543, 25.686], [3.388, 3.777, 22.019], [3.657, 2.287, 25.317], [4.906, 2.293, 23.733], [4.952, 4.042, 25.688], [4.952, 0.539, 25.687], [4.905, 5.796, 23.731], [9.175, 4.522, 18.265], [6.068, 4.492, 13.336], [5.203, 9.082, 17.239], [7.918, 3.338, 15.213], [1.558, 8.597, 18.777], [1.804, 0.06, 18.245], [8.347, 9.03, 19.967], [6.125, 7.538, 16.582], [5.317, 10.252, 15.726], [6.743, 0.345, 14.659], [5.626, 8.315, 15.014], [0.947, 1.68, 17.767], [5.267, 3.615, 16.094], [0.503, 9.545, 20.181], [3.086, 7.698, 18.396], [0.867, 6.249, 16.53], [3.535, 7.483, 22.121], [7.17, 7.682, 18.245], [6.538, 4.329, 15.124], [0.83, 0.788, 22.107], [7.743, 3.517, 18.085], [7.857, 0.432, 18.328], [5.349, 1.084, 16.96], [0.401, 1.825, 19.644], [6.132, 9.474, 12.607], [5.758, 1.966, 19.801], [7.039, 6.002, 15.742], [4.883, 6.415, 17.127], [10.126, 9.164, 17.888], [2.49, 2.429, 17.197], [8.388, 9.271, 17.988], [5.914, 9.301, 20.225]]}, "structure_after_r2SCAN": {"cell_angstrom": [10.5, 10.5, 31.0], "elements": "O Si O Si O O O Si Si Si Si O O O O O O O Si O O O O O O O O Si Si O O O Si Si Si Si O O O O O Si O Si Si O O Si O O O Si Si Si O O Si O O O O O O O O O O Si Si O O Si O O O Hf Hf O O O O Hf Hf O O Hf O O O Hf Hf O Hf O O O O O O Hf Hf Hf O Hf Hf O O O O O O O O O Hf Hf Hf O O O O Hf Hf O O O Hf O O Hf O Hf Hf O Hf O O O O Hf O O O O Mo O O O W O O W W O O Mo O O O W O O W O O O O O O O O O O O W O", "tags": "00011100100010000111001100100010110000110000111000011111110011111011111012211122112222122111112111222211121111111112222122222211112121212212222211111111111111111111111111111111", "positions_angstrom": [[5.39, 8.342, 5.89], [2.246, 3.444, 5.974], [2.34, 6.485, 7.958], [2.32, 9.036, 11.574], [8.992, 5.387, 10.604], [7.068, 10.417, 10.2], [1.194, 2.421, 5.256], [0.856, 8.887, 6.472], [7.601, 5.675, 9.772], [4.861, 2.137, 6.588], [2.404, 6.354, 6.329], [0.125, 1.775, 7.581], [9.713, 9.937, 10.432], [1.341, 10.381, 6.035], [5.27, 7.155, 8.206], [6.27, 3.005, 6.6], [5.158, 4.375, 8.449], [3.317, 3.659, 9.99], [1.687, 1.438, 11.355], [5.595, 6.937, 12.565], [3.773, 2.955, 5.681], [7.704, 4.504, 8.484], [8.798, 9.938, 12.9], [3.965, 4.915, 12.1], [3.962, 6.274, 5.96], [1.108, 8.76, 8.07], [2.342, 8.097, 10.243], [6.443, 4.4, 7.453], [5.823, 9.786, 6.504], [7.312, 9.922, 5.915], [8.4, 1.83, 10.008], [1.628, 7.661, 5.734], [5.531, 5.387, 12.156], [6.942, 1.502, 10.737], [0.986, 2.712, 8.561], [5.941, 8.342, 9.061], [6.418, 5.698, 6.461], [5.719, 9.681, 8.132], [2.62, 0.112, 11.293], [0.823, 8.968, 12.257], [4.353, 1.982, 8.14], [0.433, 1.247, 6.078], [5.031, 0.62, 6.03], [8.786, 10.09, 6.468], [10.14, 10.07, 12.002], [5.165, 8.522, 10.451], [3.559, 8.554, 12.495], [1.553, 7.498, 8.972], [9.752, 8.802, 6.204], [9.444, 0.815, 5.616], [1.853, 4.984, 5.639], [2.718, 4.123, 11.422], [0.062, 5.194, 10.172], [5.117, 8.387, 12.063], [0.323, 1.04, 12.148], [2.354, 2.702, 12.133], [7.281, -0.012, 13.142], [5.696, 2.418, 10.311], [0.121, 3.906, 9.208], [8.699, 10.322, 8.083], [7.339, 7.312, 9.425], [6.385, 5.203, 10.785], [10.575, 5.691, 17.43], [0.305, 6.628, 9.474], [1.433, 1.779, 9.794], [2.088, 3.343, 7.573], [1.322, 4.97, 11.236], [8.588, 0.227, 9.603], [4.628, 3.099, 9.27], [1.669, 6.88, 19.666], [7.036, 1.399, 12.349], [5.295, 6.881, 6.604], [3.161, 5.077, 17.68], [8.728, 0.245, 26.103], [8.4, 8.995, 24.289], [1.452, 5.589, 21.582], [8.171, 0.192, 20.817], [7.197, 7.316, 22.478], [11.169, 0.25, 26.052], [5.872, 9.001, 24.093], [9.986, 6.817, 21.638], [10.894, 1.96, 21.934], [2.038, 3.745, 24.578], [3.478, 3.744, 26.105], [5.919, 7.25, 26.051], [9.874, 5.495, 25.678], [9.116, 2.375, 21.019], [8.728, 3.745, 26.107], [3.151, 1.995, 24.29], [7.624, 3.64, 20.307], [5.142, 5.347, 22.172], [5.837, 3.834, 19.013], [4.672, 5.584, 19.093], [4.478, 0.155, 22.278], [3.478, 0.244, 26.104], [4.323, 10.01, 15.561], [11.055, 4.423, 20.121], [2.3, 7.708, 17.07], [8.4, 1.996, 24.291], [4.623, 5.494, 25.679], [4.624, 8.994, 25.678], [7.288, 3.746, 24.579], [8.781, 8.656, 16.615], [8.106, 7.072, 20.728], [5.484, 8.804, 22.032], [3.15, 8.995, 24.29], [1.452, 3.712, 22.395], [1.815, 7.348, 22.475], [8.722, 5.249, 19.856], [4.181, 1.704, 20.225], [9.811, 0.08, 22.002], [6.916, 3.755, 22.182], [6.212, 5.876, 20.468], [3.486, 5.362, 20.74], [5.471, 1.937, 22.038], [2.037, 0.245, 24.579], [9.874, 1.996, 25.68], [11.169, 3.75, 26.048], [11.123, 2.002, 24.094], [11.363, 3.148, 17.936], [8.729, 7.245, 26.104], [2.038, 7.245, 24.576], [9.874, 8.995, 25.679], [3.478, 7.244, 26.102], [11.122, 9.004, 24.092], [11.122, 5.504, 24.093], [2.974, 0.206, 20.908], [0.991, 0.805, 16.916], [7.051, 0.408, 22.458], [5.267, 2.033, 18.597], [3.15, 5.494, 24.29], [10.787, 8.677, 21.995], [7.288, 7.245, 24.578], [1.98, 5.675, 15.174], [7.287, 0.244, 24.578], [3.831, 8.902, 20.525], [8.401, 5.494, 24.292], [11.169, 7.25, 26.049], [4.381, 3.511, 22.408], [4.623, 1.994, 25.68], [5.873, 2.001, 24.096], [5.918, 3.749, 26.051], [5.919, 0.247, 26.05], [5.872, 5.504, 24.094], [10.153, 4.277, 18.602], [6.269, 4.574, 13.366], [6.178, 8.861, 17.573], [8.485, 3.297, 14.789], [2.549, 8.322, 19.122], [2.813, -0.203, 18.632], [9.335, 8.776, 20.276], [7.146, 7.376, 16.854], [5.948, 9.986, 16.034], [7.047, 0.26, 14.723], [6.501, 8.187, 15.312], [1.922, 1.419, 18.164], [6.099, 3.605, 16.145], [1.48, 9.258, 20.524], [4.093, 7.456, 18.715], [1.874, 5.998, 16.836], [4.532, 7.191, 22.485], [8.18, 7.436, 18.548], [7.156, 4.34, 14.998], [1.788, 0.486, 22.469], [8.727, 3.274, 18.382], [8.804, 0.191, 18.672], [6.097, 0.868, 17.214], [1.369, 1.532, 20.028], [6.115, 9.463, 12.714], [6.718, 1.681, 20.145], [7.832, 5.923, 15.736], [5.999, 6.217, 17.535], [11.098, 8.919, 18.223], [3.435, 2.201, 17.596], [9.359, 9.04, 18.318], [6.905, 9.015, 20.58]]}, "run_times": ["melt and quench of 2 cells with the learned potential PET-MAD, 64 runs (176 atoms): 2,081 to 5,469 s each on 4 vCPUs (AMD EPYC, Intel Xeon).", "r²SCAN relaxation, 127 runs (176 atoms): 154 to 815 s each on 16 vCPUs (AMD EPYC, Intel Xeon).", "HSE06 single point, 4 runs (176 atoms): 682 to 804 s each on 16 vCPUs (AMD EPYC, Intel Xeon)."]}